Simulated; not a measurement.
{"formula": "LaGaF", "space_group": "R-3m", "property": "refractive index and optical absorption", "method": {"name": "r²SCAN by independent particles, moved to HSE06's gap, without excitons, local fields, phonons or spin–orbit coupling", "program": "dft", "known_error": "In our tests on 54 crystals with direct gaps over 1.2 eV, it missed the refractive index measured below the gap by 3% on average, while Abbe numbers were about a quarter too high, and absorption near the edge was often only half the measured."}, "notes": ["r²SCAN misplaces the f levels of La, so the transitions from or to them are unreliable.", "Coordinates of k are in the reciprocal axes of the conventional cell."], "caution": "The crystal's structure or ground state is in some doubt; see the notes after the results.", "values": {"refractive_index_at_long_wavelengths": 3.73, "electronic_permittivity": 13.9, "refractive_index_at_589_nm": 3.9, "refractive_index_at_589_nm_by_polarisation": {"across c": 4.5, "along c": 2.29}, "birefringence_at_long_wavelengths": 0.117, "birefringence_at_589_nm": 2.202, "abbe_number": null, "onset_of_direct_absorption_at_1_per_μm_eV": 1.28, "onset_above_band_gap_eV": 0.77, "onset_of_direct_absorption_at_10_per_μm_eV": 1.36, "direct_absorption_at_589_nm_per_μm": 61, "efficiency_of_an_ideal_solar_cell_0.5_μm_thick_by_direct_absorption_percent": 7.9}, "structure": {"cell": {"a": 4.206, "c": 24.133}, "sites": [["La", "6c", 0, 0, 0.0923], ["Ga", "6c", 0, 0, 0.3476], ["F", "6c", 0, 0, 0.1959]], "relaxed_in": "r²SCAN", "starting_structure": "a calculated one from the Alexandria database"}, "ground_state": {"method": "r²SCAN", "program": "dft", "energy_above_hull_meV_per_atom": 40, "magnetic_order": "none"}, "notes_on_the_results": {"notes": ["Every transition is moved up by 0.26 eV, which makes the least direct gap 1.28 eV, as in HSE06. The band gap in HSE06 is 0.51 eV, and without phonons nothing is absorbed between the two.", "The transition across r²SCAN's least direct gap, at a point near k = (0.29, 0, 1.47), is weak: its Kane energy 2|p|²/m is 0.39 eV, as a mean over polarisations (0.15 across c and 0.88 along c). The first transition at that point whose mean Kane energy is 1 eV or more lies 0.65 eV higher. But absorption is strong just above that gap, so the transition across the least direct gap doesn't describe the edge.", "Up to 8 eV, the mean ε₂, smoothed by 0.1 eV, has a peak of 23 at 2.0 eV.", "Light of 589 nm lies above the direct gap, so the index there is the real part of a complex one, which we haven't tested and which can change fast with the wavelength. The mean index doesn't rise from 656 nm to 486, where it is 5.03 and 2.62, so it has no Abbe number.", "Sunlight (AM1.5G) offers 66.4 mA/cm² above the band gap of 0.51 eV, of which a film 500 nm thick on a mirror, with no reflection at its front, absorbs 36.3 by direct transitions. With only the radiative loss of a perfect absorber with that gap, a film's efficiency would be 7.9%. With so indirect a gap a real film also absorbs with a phonon's help, as silicon does, and could be far more efficient.", "The onsets share the error of HSE06's gap. In our tests on 27 semiconductors to which it gave under 1 eV, HSE06 missed the measured gap by 0.2 eV on average.", "The remaining notes are on the crystal's structure and ground state.", "In r²SCAN, a gap as narrow as this crystal's is often half the real one, or less."]}, "run_times": {"this_property": ["HSE06 single point with band energies (6 atoms, 196 k-points, bands at 4 k-points): 17 s on 16 vCPUs (AMD EPYC).", "r²SCAN single point with independent-particle optics (6 atoms, 338 k-points, 169-point k-mesh for the optics, 80 bands, k·p interpolation between the k-points): 18 s on 4 vCPUs (AMD EPYC).", "r²SCAN single point with independent-particle optics (6 atoms, 338 k-points, 1 k-point for the optics, 34 empty bands): 17 s on 4 vCPUs (Intel Xeon).", "Together these used 6.9 vCPU-minutes."]}}